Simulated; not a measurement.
{"formula": "Sr9Cu2Zn4O14", "space_group": "C2/m", "property": "shifts of the vibrations at Γ with pressure", "method": {"name": "harmonic modes at Γ, from force constants by perturbation theory in r²SCAN, in cells with 2% less and more volume, with the shape and atoms relaxed", "program": "The DFT code, with our own scripts for the modes and their slopes", "known_error": "In our tests on 14 insulators without moments, half of 62 measured slopes, all under 10 cm⁻¹ per GPa, were met within 0.4, and nine in ten within 1.1."}, "notes": ["A Grüneisen parameter is −d ln ν/d ln V, and a slope is that times the frequency over the bulk modulus, both at zero pressure and 0 K.", "In our tests, two codes' Grüneisen parameters differed by up to 0.15 for lines above 170 cm⁻¹, and mostly by up to 0.4 for those from 90 to 150, and none under 90 was compared. For a line near 90 cm⁻¹ that pressure softens fast, they were −5.9 and −4.4.", "Polar modes are taken at their transverse frequencies.", "The cell's angles change too, so the axes' changes needn't add up to the volume's.", "The remaining notes are on the crystal's structure and ground state.", "r²SCAN binds monovalent Cu in oxides too weakly against divalent Cu and the metal, by about 0.1 eV for each Cu atom in our test against measurement. So it makes Cu₂O unstable against CuO and Cu, though the real one is stable.", "r²SCAN puts Cu's and Ag's filled d levels too high, so such a compound's gap is typically 0.8 to 1.5 eV too narrow, and can close."], "values": {"highest_mode_slope_cm-1_per_GPa": 4.3, "highest_mode_gruneisen_parameter": 0.61, "least_gruneisen_parameter_of_modes_from_50_cm-1": -0.4, "modes": [{"frequency_cm-1": 67, "symmetry": "Bu", "allowed_in": "infrared", "gruneisen_parameter": -0.4, "slope_cm-1_per_GPa": -0.3, "kinetic_energy_and_motion": "Sr 85%"}, {"frequency_cm-1": 69, "symmetry": "Ag", "allowed_in": "Raman", "gruneisen_parameter": 0.0, "slope_cm-1_per_GPa": 0.0, "kinetic_energy_and_motion": "Sr 52%, Zn 23%, O 20%"}, {"frequency_cm-1": 69, "symmetry": "Bg", "allowed_in": "Raman", "gruneisen_parameter": 0.1, "slope_cm-1_per_GPa": 0.1, "kinetic_energy_and_motion": "Sr 58%, Zn 26%, O 16%"}, {"frequency_cm-1": 72, "symmetry": "Au", "allowed_in": "infrared", "gruneisen_parameter": 1.1, "slope_cm-1_per_GPa": 0.8, "kinetic_energy_and_motion": "Sr 85%"}, {"frequency_cm-1": 80, "symmetry": "Bu", "allowed_in": "infrared", "gruneisen_parameter": 1.4, "slope_cm-1_per_GPa": 1.2, "kinetic_energy_and_motion": "Sr 62%"}, {"frequency_cm-1": 82, "symmetry": "Bg", "allowed_in": "Raman", "gruneisen_parameter": 1.6, "slope_cm-1_per_GPa": 1.4, "kinetic_energy_and_motion": "Sr 63%, Zn 18%"}, {"frequency_cm-1": 85, "symmetry": "Ag", "allowed_in": "Raman", "gruneisen_parameter": 0.3, "slope_cm-1_per_GPa": 0.3, "kinetic_energy_and_motion": "Sr 57%, Cu 20%, Zn 15%"}, {"frequency_cm-1": 86, "symmetry": "Au", "allowed_in": "infrared", "gruneisen_parameter": 1.6, "slope_cm-1_per_GPa": 1.4, "kinetic_energy_and_motion": "Sr 74%"}, {"frequency_cm-1": 91, "symmetry": "Ag", "allowed_in": "Raman", "gruneisen_parameter": 1.0, "slope_cm-1_per_GPa": 1.0, "kinetic_energy_and_motion": "Sr 59%, Zn 23%"}, {"frequency_cm-1": 92, "symmetry": "Au", "allowed_in": "infrared", "gruneisen_parameter": 2.2, "slope_cm-1_per_GPa": 2.2, "kinetic_energy_and_motion": "Sr 91%"}, {"frequency_cm-1": 96, "symmetry": "Bg", "allowed_in": "Raman", "gruneisen_parameter": 1.5, "slope_cm-1_per_GPa": 1.6, "kinetic_energy_and_motion": "Sr 78%"}, {"frequency_cm-1": 97, "symmetry": "Bu", "allowed_in": "infrared", "gruneisen_parameter": 0.2, "slope_cm-1_per_GPa": 0.2, "kinetic_energy_and_motion": "Sr 52%, Zn 23%"}, {"frequency_cm-1": 103, "symmetry": "Bg", "allowed_in": "Raman", "gruneisen_parameter": 1.7, "slope_cm-1_per_GPa": 1.9, "kinetic_energy_and_motion": "Sr 77%"}, {"frequency_cm-1": 103, "symmetry": "Au", "allowed_in": "infrared", "gruneisen_parameter": 1.7, "slope_cm-1_per_GPa": 1.9, "kinetic_energy_and_motion": "Sr 80%"}, {"frequency_cm-1": 106, "symmetry": "Ag", "allowed_in": "Raman", "gruneisen_parameter": 1.5, "slope_cm-1_per_GPa": 1.7, "kinetic_energy_and_motion": "Sr 55%, Zn 30%"}, {"frequency_cm-1": 114, "symmetry": "Bu", "allowed_in": "infrared", "gruneisen_parameter": 1.2, "slope_cm-1_per_GPa": 1.5, "kinetic_energy_and_motion": "Sr 53%, Zn 36%"}, {"frequency_cm-1": 120, "symmetry": "Ag", "allowed_in": "Raman", "gruneisen_parameter": 1.2, "slope_cm-1_per_GPa": 1.6, "kinetic_energy_and_motion": "Sr 83%"}, {"frequency_cm-1": 123, "symmetry": "Bu", "allowed_in": "infrared", "gruneisen_parameter": 1.9, "slope_cm-1_per_GPa": 2.6, "kinetic_energy_and_motion": "Sr 50%, Zn 23%"}, {"frequency_cm-1": 129, "symmetry": "Bg", "allowed_in": "Raman", "gruneisen_parameter": 1.3, "slope_cm-1_per_GPa": 1.8, "kinetic_energy_and_motion": "Sr 36%, Zn 31%, Cu 25%"}, {"frequency_cm-1": 130, "symmetry": "Au", "allowed_in": "infrared", "gruneisen_parameter": 1.2, "slope_cm-1_per_GPa": 1.7, "kinetic_energy_and_motion": "Cu 41%, Sr 26%, Zn 26%"}, {"frequency_cm-1": 130, "symmetry": "Ag", "allowed_in": "Raman", "gruneisen_parameter": 1.6, "slope_cm-1_per_GPa": 2.2, "kinetic_energy_and_motion": "Cu 39%, Sr 36%, Zn 16%"}, {"frequency_cm-1": 131, "symmetry": "Bu", "allowed_in": "infrared", "gruneisen_parameter": 1.2, "slope_cm-1_per_GPa": 1.7, "kinetic_energy_and_motion": "Cu 44%, Sr 40%"}, {"frequency_cm-1": 135, "symmetry": "Bg", "allowed_in": "Raman", "gruneisen_parameter": 1.3, "slope_cm-1_per_GPa": 1.8, "kinetic_energy_and_motion": "Sr 36%, Cu 30%, Zn 27%"}, {"frequency_cm-1": 137, "symmetry": "Au", "allowed_in": "infrared", "gruneisen_parameter": 1.2, "slope_cm-1_per_GPa": 1.8, "kinetic_energy_and_motion": "Zn 38%, Sr 30%, Cu 23%"}, {"frequency_cm-1": 141, "symmetry": "Ag", "allowed_in": "Raman", "gruneisen_parameter": 1.3, "slope_cm-1_per_GPa": 2.0, "kinetic_energy_and_motion": "Zn 48%, Sr 37%"}, {"frequency_cm-1": 146, "symmetry": "Ag", "allowed_in": "Raman", "gruneisen_parameter": 1.3, "slope_cm-1_per_GPa": 2.1, "kinetic_energy_and_motion": "Cu 39%, Sr 33%, O 19%"}, {"frequency_cm-1": 148, "symmetry": "Bu", "allowed_in": "infrared", "gruneisen_parameter": 1.4, "slope_cm-1_per_GPa": 2.2, "kinetic_energy_and_motion": "Sr 63%, Zn 22%"}, {"frequency_cm-1": 149, "symmetry": "Au", "allowed_in": "infrared", "gruneisen_parameter": 0.8, "slope_cm-1_per_GPa": 1.2, "kinetic_energy_and_motion": "Zn 51%, Sr 34%"}, {"frequency_cm-1": 150, "symmetry": "Ag", "allowed_in": "Raman", "gruneisen_parameter": 1.2, "slope_cm-1_per_GPa": 2.0, "kinetic_energy_and_motion": "Sr 51%, Zn 23%, Cu 15%"}, {"frequency_cm-1": 151, "symmetry": "Bg", "allowed_in": "Raman", "gruneisen_parameter": 0.9, "slope_cm-1_per_GPa": 1.4, "kinetic_energy_and_motion": "Zn 50%, Sr 35%"}, {"frequency_cm-1": 156, "symmetry": "Bu", "allowed_in": "infrared", "gruneisen_parameter": 1.0, "slope_cm-1_per_GPa": 1.7, "kinetic_energy_and_motion": "Sr 70%"}, {"frequency_cm-1": 159, "symmetry": "Ag", "allowed_in": "Raman", "gruneisen_parameter": 1.2, "slope_cm-1_per_GPa": 2.0, "kinetic_energy_and_motion": "Sr 35%, Zn 34%, Cu 18%"}, {"frequency_cm-1": 165, "symmetry": "Bu", "allowed_in": "infrared", "gruneisen_parameter": 0.9, "slope_cm-1_per_GPa": 1.6, "kinetic_energy_and_motion": "Sr 55%, Zn 25%, O 15%"}, {"frequency_cm-1": 173, "symmetry": "Ag", "allowed_in": "Raman", "gruneisen_parameter": 1.34, "slope_cm-1_per_GPa": 2.5, "kinetic_energy_and_motion": "Sr 84%"}, {"frequency_cm-1": 178, "symmetry": "Bu", "allowed_in": "infrared", "gruneisen_parameter": 1.18, "slope_cm-1_per_GPa": 2.3, "kinetic_energy_and_motion": "Sr 61%, Cu 20%"}, {"frequency_cm-1": 182, "symmetry": "Ag", "allowed_in": "Raman", "gruneisen_parameter": 1.33, "slope_cm-1_per_GPa": 2.6, "kinetic_energy_and_motion": "Sr 65%, Zn 25%"}, {"frequency_cm-1": 184, "symmetry": "Bu", "allowed_in": "infrared", "gruneisen_parameter": 1.86, "slope_cm-1_per_GPa": 3.7, "kinetic_energy_and_motion": "Sr 62%, Zn 22%"}, {"frequency_cm-1": 196, "symmetry": "Bu", "allowed_in": "infrared", "gruneisen_parameter": 1.19, "slope_cm-1_per_GPa": 2.5, "kinetic_energy_and_motion": "Sr 73%"}, {"frequency_cm-1": 205, "symmetry": "Bu", "allowed_in": "infrared", "gruneisen_parameter": 1.35, "slope_cm-1_per_GPa": 3.0, "kinetic_energy_and_motion": "Sr 55%, Zn 34%"}, {"frequency_cm-1": 210, "symmetry": "Ag", "allowed_in": "Raman", "gruneisen_parameter": 1.05, "slope_cm-1_per_GPa": 2.4, "kinetic_energy_and_motion": "Sr 66%, Zn 23%"}, {"frequency_cm-1": 223, "symmetry": "Bu", "allowed_in": "infrared", "gruneisen_parameter": 1.31, "slope_cm-1_per_GPa": 3.2, "kinetic_energy_and_motion": "Sr 39%, Zn 33%, O 26%"}, {"frequency_cm-1": 229, "symmetry": "Bu", "allowed_in": "infrared", "gruneisen_parameter": 0.72, "slope_cm-1_per_GPa": 1.8, "kinetic_energy_and_motion": "O 71%"}, {"frequency_cm-1": 229, "symmetry": "Au", "allowed_in": "infrared", "gruneisen_parameter": 2.79, "slope_cm-1_per_GPa": 6.9, "kinetic_energy_and_motion": "O 89%"}, {"frequency_cm-1": 232, "symmetry": "Ag", "allowed_in": "Raman", "gruneisen_parameter": 1.53, "slope_cm-1_per_GPa": 3.9, "kinetic_energy_and_motion": "Sr 40%, Zn 39%, O 21%"}, {"frequency_cm-1": 234, "symmetry": "Bu", "allowed_in": "infrared", "gruneisen_parameter": 1.94, "slope_cm-1_per_GPa": 4.9, "kinetic_energy_and_motion": "O 68%, Sr 16%, Zn 16%"}, {"frequency_cm-1": 237, "symmetry": "Bg", "allowed_in": "Raman", "gruneisen_parameter": 2.64, "slope_cm-1_per_GPa": 6.8, "kinetic_energy_and_motion": "O 95%"}, {"frequency_cm-1": 249, "symmetry": "Ag", "allowed_in": "Raman", "gruneisen_parameter": 1.18, "slope_cm-1_per_GPa": 3.2, "kinetic_energy_and_motion": "O 76%"}, {"frequency_cm-1": 251, "symmetry": "Bg", "allowed_in": "Raman", "gruneisen_parameter": 1.98, "slope_cm-1_per_GPa": 5.4, "kinetic_energy_and_motion": "O 90%"}, {"frequency_cm-1": 251, "symmetry": "Au", "allowed_in": "infrared", "gruneisen_parameter": 1.93, "slope_cm-1_per_GPa": 5.2, "kinetic_energy_and_motion": "O 93%"}, {"frequency_cm-1": 253, "symmetry": "Ag", "allowed_in": "Raman", "gruneisen_parameter": 1.26, "slope_cm-1_per_GPa": 3.4, "kinetic_energy_and_motion": "O 86%"}, {"frequency_cm-1": 260, "symmetry": "Au", "allowed_in": "infrared", "gruneisen_parameter": 1.81, "slope_cm-1_per_GPa": 5.1, "kinetic_energy_and_motion": "O 90%"}, {"frequency_cm-1": 265, "symmetry": "Ag", "allowed_in": "Raman", "gruneisen_parameter": 1.52, "slope_cm-1_per_GPa": 4.3, "kinetic_energy_and_motion": "O 83%"}, {"frequency_cm-1": 267, "symmetry": "Bu", "allowed_in": "infrared", "gruneisen_parameter": 1.25, "slope_cm-1_per_GPa": 3.6, "kinetic_energy_and_motion": "O 77%"}, {"frequency_cm-1": 269, "symmetry": "Bg", "allowed_in": "Raman", "gruneisen_parameter": 1.72, "slope_cm-1_per_GPa": 5.0, "kinetic_energy_and_motion": "O 95%"}, {"frequency_cm-1": 276, "symmetry": "Bg", "allowed_in": "Raman", "gruneisen_parameter": 1.55, "slope_cm-1_per_GPa": 4.6, "kinetic_energy_and_motion": "O 95%"}, {"frequency_cm-1": 277, "symmetry": "Bu", "allowed_in": "infrared", "gruneisen_parameter": 1.2, "slope_cm-1_per_GPa": 3.6, "kinetic_energy_and_motion": "O 87%"}, {"frequency_cm-1": 279, "symmetry": "Au", "allowed_in": "infrared", "gruneisen_parameter": 1.63, "slope_cm-1_per_GPa": 4.9, "kinetic_energy_and_motion": "O 95%"}, {"frequency_cm-1": 291, "symmetry": "Au", "allowed_in": "infrared", "gruneisen_parameter": 1.6, "slope_cm-1_per_GPa": 5.0, "kinetic_energy_and_motion": "O 90%"}, {"frequency_cm-1": 297, "symmetry": "Bg", "allowed_in": "Raman", "gruneisen_parameter": 1.53, "slope_cm-1_per_GPa": 4.9, "kinetic_energy_and_motion": "O 92%"}, {"frequency_cm-1": 301, "symmetry": "Ag", "allowed_in": "Raman", "gruneisen_parameter": 1.07, "slope_cm-1_per_GPa": 3.5, "kinetic_energy_and_motion": "O 87%"}, {"frequency_cm-1": 311, "symmetry": "Bu", "allowed_in": "infrared", "gruneisen_parameter": 1.63, "slope_cm-1_per_GPa": 5.5, "kinetic_energy_and_motion": "O 81%"}, {"frequency_cm-1": 328, "symmetry": "Ag", "allowed_in": "Raman", "gruneisen_parameter": 1.36, "slope_cm-1_per_GPa": 4.8, "kinetic_energy_and_motion": "O 87%"}, {"frequency_cm-1": 333, "symmetry": "Bu", "allowed_in": "infrared", "gruneisen_parameter": 1.54, "slope_cm-1_per_GPa": 5.6, "kinetic_energy_and_motion": "O 91%"}, {"frequency_cm-1": 344, "symmetry": "Ag", "allowed_in": "Raman", "gruneisen_parameter": 1.62, "slope_cm-1_per_GPa": 6.0, "kinetic_energy_and_motion": "O 92%"}, {"frequency_cm-1": 352, "symmetry": "Bu", "allowed_in": "infrared", "gruneisen_parameter": 1.22, "slope_cm-1_per_GPa": 4.6, "kinetic_energy_and_motion": "O 91%"}, {"frequency_cm-1": 388, "symmetry": "Ag", "allowed_in": "Raman", "gruneisen_parameter": 1.03, "slope_cm-1_per_GPa": 4.3, "kinetic_energy_and_motion": "O 87%"}, {"frequency_cm-1": 391, "symmetry": "Bu", "allowed_in": "infrared", "gruneisen_parameter": 1.38, "slope_cm-1_per_GPa": 5.8, "kinetic_energy_and_motion": "O 91%"}, {"frequency_cm-1": 411, "symmetry": "Bu", "allowed_in": "infrared", "gruneisen_parameter": 1.29, "slope_cm-1_per_GPa": 5.7, "kinetic_energy_and_motion": "O 91%"}, {"frequency_cm-1": 413, "symmetry": "Ag", "allowed_in": "Raman", "gruneisen_parameter": 1.32, "slope_cm-1_per_GPa": 5.9, "kinetic_energy_and_motion": "O 94%"}, {"frequency_cm-1": 426, "symmetry": "Ag", "allowed_in": "Raman", "gruneisen_parameter": 1.24, "slope_cm-1_per_GPa": 5.7, "kinetic_energy_and_motion": "O 95%"}, {"frequency_cm-1": 448, "symmetry": "Bg", "allowed_in": "Raman", "gruneisen_parameter": 2.44, "slope_cm-1_per_GPa": 11.8, "kinetic_energy_and_motion": "O 87%"}, {"frequency_cm-1": 449, "symmetry": "Au", "allowed_in": "infrared", "gruneisen_parameter": 2.44, "slope_cm-1_per_GPa": 11.8, "kinetic_energy_and_motion": "O 87%"}, {"frequency_cm-1": 453, "symmetry": "Ag", "allowed_in": "Raman", "gruneisen_parameter": 1.03, "slope_cm-1_per_GPa": 5.1, "kinetic_energy_and_motion": "O 91%"}, {"frequency_cm-1": 464, "symmetry": "Bu", "allowed_in": "infrared", "gruneisen_parameter": 1.03, "slope_cm-1_per_GPa": 5.2, "kinetic_energy_and_motion": "O 93%"}, {"frequency_cm-1": 500, "symmetry": "Ag", "allowed_in": "Raman", "gruneisen_parameter": 0.9, "slope_cm-1_per_GPa": 4.9, "kinetic_energy_and_motion": "O 97%"}, {"frequency_cm-1": 511, "symmetry": "Bu", "allowed_in": "infrared", "gruneisen_parameter": 0.92, "slope_cm-1_per_GPa": 5.1, "kinetic_energy_and_motion": "O 95%"}, {"frequency_cm-1": 538, "symmetry": "Au", "allowed_in": "infrared", "gruneisen_parameter": 2.15, "slope_cm-1_per_GPa": 12.5, "kinetic_energy_and_motion": "O 86%"}, {"frequency_cm-1": 540, "symmetry": "Bg", "allowed_in": "Raman", "gruneisen_parameter": 2.15, "slope_cm-1_per_GPa": 12.5, "kinetic_energy_and_motion": "O 86%"}, {"frequency_cm-1": 587, "symmetry": "Bu", "allowed_in": "infrared", "gruneisen_parameter": 0.57, "slope_cm-1_per_GPa": 3.6, "kinetic_energy_and_motion": "O 90%; stretches Cu–O"}, {"frequency_cm-1": 588, "symmetry": "Ag", "allowed_in": "Raman", "gruneisen_parameter": 0.53, "slope_cm-1_per_GPa": 3.4, "kinetic_energy_and_motion": "O 98%; stretches Cu–O"}, {"frequency_cm-1": 622, "symmetry": "Bu", "allowed_in": "infrared", "gruneisen_parameter": 1.06, "slope_cm-1_per_GPa": 7.1, "kinetic_energy_and_motion": "O 92%"}, {"frequency_cm-1": 627, "symmetry": "Ag", "allowed_in": "Raman", "gruneisen_parameter": 1.06, "slope_cm-1_per_GPa": 7.2, "kinetic_energy_and_motion": "O 92%"}, {"frequency_cm-1": 653, "symmetry": "Bu", "allowed_in": "infrared", "gruneisen_parameter": 0.67, "slope_cm-1_per_GPa": 4.7, "kinetic_energy_and_motion": "O 82%, Cu 16%; stretches Cu–O"}, {"frequency_cm-1": 659, "symmetry": "Ag", "allowed_in": "Raman", "gruneisen_parameter": 0.61, "slope_cm-1_per_GPa": 4.3, "kinetic_energy_and_motion": "O 77%, Cu 22%; stretches Cu–O"}], "bulk_modulus_GPa": 92, "percent_change_of_axes_for_1_percent_of_volume": {"a": 0.27, "b": 0.3, "c": 0.43}}, "structure": {"cell": {"a": 22.109, "b": 3.614, "c": 11.298, "beta": 98.62}, "sites": [["Sr", "2a", 0, 0, 0], ["Sr", "4i", 0.0096, 0, 0.3087], ["Sr", "4i", 0.1866, 0, 0.3977], ["Sr", "4i", 0.1862, 0, 0.7251], ["Sr", "4i", 0.1934, 0, 0.0703], ["Cu", "4i", 0.3933, 0, 0.1238], ["Zn", "4i", 0.3899, 0, 0.7972], ["Zn", "4i", 0.3975, 0, 0.4616], ["O", "4i", 0.0811, 0, 0.5906], ["O", "4i", 0.0936, 0, 0.1437], ["O", "4i", 0.2974, 0, 0.7689], ["O", "4i", 0.3033, 0, 0.4297], ["O", "4i", 0.3095, 0, 0.0986], ["O", "4i", 0.4114, 0, 0.6355], ["O", "4i", 0.4748, 0, 0.1497]], "relaxed_in": "r²SCAN", "starting_structure": "a measured one from the Crystallography Open Database"}, "ground_state": {"method": "r²SCAN", "program": "dft", "energy_above_hull_meV_per_atom": 2, "magnetic_order": "none"}, "notes_on_the_results": {"notes": ["A separate calculation of its harmonic spectrum, by frozen waves, found no imaginary mode at its own wavevectors."]}, "run_times": {"this_property": ["r²SCAN relaxation in a fixed cell, 7 runs (29 atoms, 120 k-points): from 29 s (2 steps) to 48 s (4 steps) on 16 vCPUs (AMD EPYC), summing to 4.8 min.", "r²SCAN DFPT Γ-point phonons with their ground state, 3 runs (29 atoms, 40 k-points): 64 s to 3.4 min each on 16 vCPUs, summing to 7.8 min.", "Together these used 3.3 vCPU-hours."]}}